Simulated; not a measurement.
{"material": "amorphous Ga₂₈Ge₂₈Se₄₄", "nominal_atomic_percent": {"Ga": 28.0, "Ge": 28.0, "Se": 44.0}, "how_its_cells_were_made": "A learned potential (a NEP) cooled 6 melts of about 100 atoms (starting temperature 1200 K) at 0.7 K/ps, under 0.3 GPa, and another, PET-MAD, annealed them. VASP, in r²SCAN+rVV10 without spin, then relaxed each glass's atoms and volume at 0 K. The melts were cooled under a load, which was chosen to bring six trial glasses near their measured densities. So fast a quench leaves more disorder than a real glass has, and the composition may really crystallise or unmix.", "cell": "Number 5 of 6. One cell's values scatter about the glass's.", "atoms_in_the_cell": {"Ga": 28, "Ge": 28, "Se": 44}, "structure": {"method": "A learned potential's quench, last relaxed in r²SCAN+rVV10 by our DFT code.", "cubic_cell_side_angstrom": 13.664, "positions_angstrom": {"Ga": [[0.34, 4.42, 13.22], [4.91, 9.08, 12.47], [5.96, 5.37, 12.3], [1.85, 6.76, 1.86], [9.27, 1.13, 4.49], [0.72, 10.83, 1.66], [9.69, 5.92, 4.15], [13.06, 10.39, 5.32], [0.15, 13.28, 7.53], [5.67, 7.78, 1.86], [7.31, 12.58, 7.29], [11.28, 6.16, 10.73], [6.92, 11.26, 3.93], [10.75, 2.85, 11.83], [12.12, 7.21, 7.0], [11.46, 2.87, 2.02], [12.71, 0.37, 3.53], [3.94, 1.49, 7.4], [9.33, 12.86, 10.74], [4.54, 11.76, 1.33], [5.59, 12.61, 11.26], [4.59, 2.21, 13.62], [12.77, 0.18, 9.61], [7.97, 10.61, 0.04], [6.35, 4.11, 4.33], [12.29, 3.6, 5.65], [7.46, 1.93, 10.41], [8.95, 7.99, 8.92]], "Ge": [[4.76, 11.6, 5.17], [2.37, 0.77, 3.23], [11.76, 8.68, 13.47], [1.5, 9.32, 5.98], [6.74, 8.84, 3.79], [13.2, 9.64, 8.95], [8.33, 2.72, 1.28], [5.62, 5.33, 2.3], [7.01, 6.78, 10.56], [2.96, 10.26, 2.57], [5.0, 10.07, 8.58], [12.62, 12.68, 12.81], [3.6, 4.71, 9.38], [3.45, 6.45, 4.74], [5.4, 1.34, 11.46], [6.05, 5.22, 8.89], [5.5, 7.64, 5.57], [7.13, 6.72, 7.19], [2.49, 3.35, 12.97], [10.23, 10.41, 2.98], [4.0, 9.53, 6.42], [0.27, 3.49, 9.53], [3.03, 4.94, 6.76], [0.73, 3.69, 7.04], [1.83, 2.15, 10.88], [6.29, 3.87, 0.51], [2.04, 8.22, 3.81], [3.95, 2.22, 9.69]], "Se": [[8.16, 4.94, 5.74], [7.66, 11.21, 11.35], [13.65, 5.48, 10.94], [9.11, 1.09, 12.23], [3.23, 4.9, 2.7], [10.44, 2.2, 6.25], [7.25, 1.99, 3.43], [11.41, 9.54, 6.93], [4.3, 0.49, 1.74], [8.6, 0.28, 8.74], [7.24, 10.23, 7.74], [0.92, 13.56, 11.27], [13.36, 2.75, 3.55], [12.64, 9.6, 3.03], [4.35, 3.17, 5.54], [7.03, 8.4, 13.49], [13.42, 6.19, 0.99], [4.36, 12.19, 9.26], [3.52, 5.36, 11.99], [2.56, 12.16, 4.4], [10.54, 0.59, 2.46], [6.98, 12.15, 1.61], [11.69, 2.39, 9.63], [10.78, 5.81, 8.38], [0.52, 13.31, 1.76], [4.81, 8.19, 10.22], [7.76, 3.53, 8.73], [10.3, 10.76, 0.49], [9.71, 4.94, 12.03], [10.92, 8.48, 11.16], [12.48, 2.47, 13.5], [12.02, 6.02, 4.85], [11.52, 11.93, 10.52], [1.28, 11.23, 8.15], [0.82, 7.57, 7.6], [12.4, 12.73, 5.55], [4.04, 11.31, 12.66], [9.87, 4.67, 2.04], [5.49, 0.06, 6.15], [8.97, 8.02, 3.08], [8.68, 12.44, 5.23], [1.58, 1.37, 6.55], [0.09, 10.37, 13.01], [3.54, 8.23, 0.67]]}}, "density": {"method": "The volume that VASP's r²SCAN+rVV10 gave after the learned potential's quench.", "known_error": "It was about 4% under the measured density in 32 chalcogenide glasses and films.", "g_per_cm3": 4.86}, "thermal_conductivity": {"method": "Calculated by the harmonic theory of Allen and Feldman, in r²SCAN+rVV10 without spin, by our plane-wave PAW DFT code. That relaxed the cell's atoms again at its volume, to 0.003 eV/Å, and found its force constants by perturbation theory, at 420 eV and Γ. They were interpolated to 4×4×4 wavevectors, with the long-ranged forces of the Born charges. A mode's diffusivity sums its couplings to the others by the heat flux, and we gave that sum's delta function a Gaussian's standard deviation of 0.49 meV, which is four spacings of the lower half of the modes. The modes have Bose–Einstein statistics, and the structure is frozen at every temperature. Anharmonicity, the long free paths of sound waves, any electrons' heat and a film's interfaces are left out.", "known_error": "It usually reads low, and it failed its check on changes. For about 35 chalcogenide glasses and films at room temperature, it gave a median of about 0.75 of the measured value, and 0.6 to 1.15 for eight in ten. Most bulk selenides read about 0.7, as did Ge₂Sb₂Te₅, the best-measured film, while one laboratory's films and two Te-rich glasses mostly read high. It followed the changes among bulk Ge–Ga–Se glasses, but among like tellurides it did worse than assuming none. Other temperatures are unchecked, and many such glasses soften or crystallise below 600 K.", "at_300_k_w_per_m_k": 0.257, "along_x_y_and_z_at_300_k_w_per_m_k": [0.249, 0.261, 0.262], "by_temperature_w_per_m_k": {"100 K": 0.219, "150 K": 0.24, "200 K": 0.25, "250 K": 0.255, "300 K": 0.257, "400 K": 0.26, "500 K": 0.262, "600 K": 0.262}}, "dielectric_response": {"method": "Perturbation theory in r²SCAN+rVV10 by our DFT code, on one shifted k-point, with the ions' part from the harmonic modes at Γ. One soft mode can dominate that part in a cell.", "known_error": "These weren't checked against measurements, and defect levels in a quenched cell's gap can inflate them. In 99 chalcogenide cells the electronic constant was a median 6% above that of a method in VASP, and the static one 9%. In this cell, the program warned that the k-points may be too few for this response.", "electronic_dielectric_constant": 11.6, "static_dielectric_constant": 18.4, "mean_born_charges_e": {"Ga": 2.43, "Ge": 0.94, "Se": -2.15}}, "run_times": ["r²SCAN+rVV10 relaxation, perturbation theory with a field and Allen–Feldman sums in our DFT code (100 atoms): 3,079 s on 16 vCPUs (AMD EPYC)."]}